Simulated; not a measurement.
{"formula": "CaAg2Au10", "space_group": "Fmmm", "property": "Mössbauer parameters", "of": {"nucleus": "197Au"}, "method": {"name": "r²SCAN", "program": "dft", "known_error": "Those of linear gold(I) were 11 to 38% too small, and those of square-planar gold(III) up to 1.9 mm/s off, most of all where the measured one is near zero."}, "notes": ["Spin–orbit coupling is left out, which can move the gradients at and beside Au. In our tests it moved some heavy elements' by next to nothing, and Bi's in Bi₂Se₃ by over half.", "Where the asymmetry is near 1, the signs and Vzz's axis say little."], "structure": {"cell": {"a": 5.633, "b": 13.196, "c": 13.354}, "sites": [["Ca", "4a", 0, 0, 0], ["Ag", "8e", 0.25, 0.25, 0], ["Au", "8d", 0.25, 0, 0.25], ["Au", "16m", 0, 0.1082, 0.393], ["Au", "16m", 0, 0.1743, 0.1714]], "relaxed_in": "r²SCAN", "starting_structure": "a calculated one from the Alexandria database"}, "values": {"sites": {"Au1": {"isomer_shift_mm_per_s": null, "quadrupole_splitting_mm_per_s": -1.86, "Vzz_1e21_V_per_m2": -16.0, "asymmetry": 0.78, "Vzz_axis": "at 41° to its shortest bond (to Au)"}, "Au2": {"isomer_shift_mm_per_s": null, "quadrupole_splitting_mm_per_s": -2.15, "Vzz_1e21_V_per_m2": -20.3, "asymmetry": 0.08, "Vzz_axis": "at 32° to its shortest bond (to Ag)"}, "Au3": {"isomer_shift_mm_per_s": null, "quadrupole_splitting_mm_per_s": -1.35, "Vzz_1e21_V_per_m2": -11.4, "asymmetry": 0.86, "Vzz_axis": "at 39° to its shortest bond (to Ag)"}}}, "ground_state": {"method": "r²SCAN", "program": "dft", "energy_above_hull_meV_per_atom": 62, "magnetic_order": "none"}, "notes_on_the_results": {"notes": ["The parameters are for atoms at rest. Velocities are for the γ ray of 77.3 keV. The splitting has the sign of eQVzz, for the ground level's tabulated quadrupole moment Q of +547 mb (Stone, IAEA, INDC(NDS)-0833, 2021). A site's number counts its element's sites in the structure's order.", "At Au1 the isomer shift comes out as +0.17 mm/s.", "At Au2 the isomer shift comes out as +0.88 mm/s.", "At Au3 the isomer shift comes out as +0.72 mm/s.", "By Löwdin's projections in the DFT code, Au1's d orbitals hold 9.74 electrons, and dxy + dx²−y² − (dxz + dyz)/2 − dz² is +0.03, with z along the axis of Vzz; Au2's d orbitals hold 9.77 electrons, and dxy + dx²−y² − (dxz + dyz)/2 − dz² is +0.03, with z along the axis of Vzz; Au3's d orbitals hold 9.81 electrons, and dxy + dx²−y² − (dxz + dyz)/2 − dz² is +0.01, with z along the axis of Vzz. These counts move charge from anions to cations, so they compare only between sites with like neighbours, and to about 0.03 electron. A positive imbalance makes Vzz more positive, but uneven p orbitals, which aren't counted, often outweigh it.", "The isomer shift is against a source in Pt, from the density at the nucleus by a straight line that is fitted to the measured shifts of 12 sites. It misses those by nearly a fifth of their range, so the shift isn't given as a value."]}, "run_times": {"this_property": ["r²SCAN single point with electric field gradients (13 atoms, 768 k-points): 2.0 min on 4 vCPUs (Intel Xeon).", "r²SCAN single point with electric field gradients on a coarser k-mesh as a check (13 atoms, 360 k-points): 82 s on 4 vCPUs (Intel Xeon).", "r²SCAN single point (13 atoms, 360 k-points): 31 s on 16 vCPUs (Intel Xeon).", "Together these used 22 vCPU-minutes."]}}